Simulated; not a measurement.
{"formula": "Li2C2N8·2H2O", "space_group": "P-1", "property": "dielectric response", "method": {"name": "r²SCAN perturbation theory for the field, and r²SCAN+rVV10 finite displacements for the vibrations, at 0 K", "program": "dft"}, "notes": ["Harmonic stretches of bonds to H lie several per cent above the real ones.", "Any group that turns in the real crystal, and would add to the static permittivity, is held here in one orientation.", "The indices and the reflectance, at normal incidence, hold well below the gap and above the vibrations, and the polarisability is by Clausius and Mossotti's relation. A single permittivity is a mean over directions, and the single index and the reflectance follow from the mean electronic permittivity. The principal indices are listed lowest first, and the birefringence is their spread.", "Tensors have x along a and y in the plane of a and b, and a Born tensor is that of the atom at its site's listed position, with a row for each direction of the field. An element's sites are numbered in the structure's order.", "The listed frequencies are harmonic, at Γ and transverse, with each degenerate set given once. Stability away from Γ wasn't calculated.", "The remaining notes are on the crystal's structure and ground state.", "The gap in r²SCAN+rVV10 is typically 20 to 30% too narrow, by our tests."], "structure": {"cell": {"a": 3.322, "b": 7.319, "c": 7.391, "alpha": 83.17, "beta": 87.87, "gamma": 80.76}, "sites": [["Li", "2i", 0.0634, 0.133, 0.2806], ["C", "2i", 0.0447, 0.5784, 0.4377], ["O", "2i", 0.4629, 0.7709, 0.8414], ["N", "2i", -0.0026, 0.7542, 0.4775], ["N", "2i", 0.1125, 0.8517, 0.3259], ["N", "2i", 0.1874, 0.5664, 0.2673], ["N", "2i", 0.2259, 0.7398, 0.2015], ["H", "2i", 0.4027, 0.7683, 0.9742], ["H", "2i", 0.4324, 0.3597, 0.1799]], "relaxed_in": "r²SCAN+rVV10", "starting_structure": "a calculated one from the Materials Cloud three-dimensional crystals database, as copied in the data set Massive Atomic Diversity"}, "values": {"static_permittivity": 3.78, "electronic_permittivity": 2.52, "ionic_permittivity": 1.27, "refractive_index": 1.59, "principal_refractive_indices": [1.422, 1.616, 1.708], "birefringence": 0.286, "reflectance_below_the_gap": 0.051, "electronic_polarisability_Å3_per_formula_unit": 14.1, "static_permittivity_tensor": [[3.55, -0.2, -0.7], [-0.2, 3.75, 0.11], [-0.7, 0.11, 4.05]], "electronic_permittivity_tensor": [[2.15, 0.1, -0.29], [0.1, 2.7, -0.11], [-0.29, -0.11, 2.7]], "born_charges_e": [{"site": "Li", "mean": 1.09, "tensor": [[0.95, 0.06, -0.01], [0.01, 1.34, 0.05], [-0.01, -0.04, 0.97]]}, {"site": "C", "mean": 0.36, "tensor": [[0.32, 0.1, -0.11], [0.07, 0.37, -0.14], [-0.1, -0.17, 0.39]]}, {"site": "O", "mean": -1.31, "tensor": [[-1.03, 0.17, 0.29], [0.11, -1.26, -0.18], [0.21, -0.42, -1.65]]}, {"site": "N1", "mean": -0.46, "tensor": [[-0.32, -0.01, 0.11], [0.06, -0.36, -0.31], [0.16, 0.01, -0.69]]}, {"site": "N2", "mean": -0.31, "tensor": [[-0.22, -0.07, -0.01], [-0.11, -0.63, 0.22], [-0.03, 0.11, -0.09]]}, {"site": "N3", "mean": -0.47, "tensor": [[-0.3, 0.14, 0.05], [0.06, -0.8, -0.06], [0.04, -0.39, -0.32]]}, {"site": "N4", "mean": -0.33, "tensor": [[-0.28, -0.06, 0.2], [0.02, 0.06, 0.06], [0.2, 0.19, -0.76]]}, {"site": "H1", "mean": 0.78, "tensor": [[0.44, -0.02, -0.4], [0.01, 0.25, -0.02], [-0.33, 0.13, 1.65]]}, {"site": "H2", "mean": 0.65, "tensor": [[0.43, -0.32, -0.11], [-0.24, 1.03, 0.39], [-0.13, 0.58, 0.5]]}], "infrared_active_frequencies_cm-1": [102, 159, 199, 219, 243, 268, 418, 437, 495, 736, 745, 788, 857, 882, 1053, 1095, 1130, 1200, 1244, 1344, 1360, 1677, 3196, 3213], "permittivity_that_each_adds": [0.14, 0.03, 0.01, 0.0, 0.07, 0.3, 0.15, 0.1, 0.17, 0.0, 0.0, 0.08, 0.07, 0.02, 0.0, 0.0, 0.0, 0.0, 0.01, 0.0, 0.01, 0.01, 0.07, 0.02], "other_optical_frequencies_cm-1": [84, 96, 125, 142, 208, 247, 386, 407, 423, 454, 506, 509, 749, 794, 813, 855, 889, 1080, 1121, 1157, 1190, 1267, 1463, 1606, 1703, 3161, 3218], "highest_polar_longitudinal_frequency_cm-1": 3325}, "ground_state": {"method": "r²SCAN+rVV10", "program": "dft", "energy_above_hull_meV_per_atom": 181, "magnetic_order": "none"}, "notes_on_the_results": {"notes": ["Light that passes straight through the layers has indices of 1.450 and 1.646, which differ by 0.195.", "For a field straight across the layers the static permittivity is 4.05. Of the 1.27 that the ions add to the mean permittivity, 0.30 comes from the vibration at 268 cm⁻¹ (kinetic energy 61% O and 24% N), 0.17 from that at 495 cm⁻¹ (84% Li) and 0.15 from that at 418 cm⁻¹ (74% Li and 24% O). The lowest vibration that adds 0.1 or more is at 102 cm⁻¹ (38% N, 38% O and 14% Li), and adds 0.14. The polar vibrations' mean frequency, weighted by what each adds and taken over inverse squares, is 234 cm⁻¹.", "The lowest optical vibration's kinetic energy is 76% N and 15% O, and the highest one's 96% H.", "The structure's symmetry forbids piezoelectricity."], "on_the_method": {"known_error": "In our tests against measurements, in r²SCAN, electronic permittivities of main-group and closed-shell compounds were typically 4% too high (65 crystals), and static ones under 20 were 4% off (85, mostly measured at room temperature), but no tested crystal was molecular or hydrogen-bonded."}}, "run_times": {"this_property": ["r²SCAN+rVV10 finite-difference Γ-point phonons with their ground state (18 atoms, 56 k-points): 3.7 min on 16 vCPUs (Intel Xeon).", "r²SCAN DFPT permittivity and Born charges with their ground state (18 atoms, 56 k-points, further k-points of its own for the field's response): 9 s on 16 vCPUs (AMD EPYC).", "Together these used 61 vCPU-minutes."]}}